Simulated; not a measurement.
{"material": "amorphous Hf₆₈Ta₃₂ oxide", "family": "amorphous high-κ oxides", "design": {"base": "Hf", "second": "Ta", "second_percent": 32, "third": null, "third_percent": 0, "fourth": null, "fourth_percent": 0, "nitrogen": 0}, "nominal_atomic_percent": {"Hf": 21.52, "O": 68.35, "Ta": 10.13}, "method": "One cell of this glass, which learned potentials quenched from the melt and DFT then relaxed. One cell's values scatter about the glass's. Springs kept the hot anions from pairing. So fast a quench leaves more disorder than a real glass has, and the composition may really crystallise or unmix. VASP then calculated the cells in r²SCAN+rVV10 at one k-point, without spin. A cell counts as relaxed if no force is over 0.15 eV/Å. A learned potential proposes how the ions follow a strain or a field, and directions in which it slides are pinned. That can leave one cell's modulus a fifth too high. The moduli are Voigt's averages, an upper bound. Neighbours are counted within 1.32 times the cation's usual distance to its three nearest anions, and their means are over the cations. The mean bond length averages each kind of bond's median. The formation energy is from the elements' crystals and molecules, whose runs had their own cutoff and k-meshes, with no correction. The electrons' responses are plain r²SCAN's. The spectrum is of independent electrons on a finer mesh, with the empty bands raised by HSE06's shift. Tauc's line is fitted where α is 30,000 to 200,000 per cm, and no gap is given where it ends well below the cells' lowest transitions. The index is at 633 nm, from ε∞ in a finite field, with that spectrum's dispersion.", "check_against_measurements": {"summary": "Against measurements on dense films and bulk glasses of oxides and oxynitrides, this method's mean error, and its root-mean-square error in a change, were: density 1% low and 5% (45 cases); Young's modulus 18% low and 21% (29 cases); index 1% high and 3% (34 cases); dielectric constant κ 3% low and 37% (76 cases); Tauc gap 13% low and 23% (31 cases, and 1 with no value). Over amorphous materials of all sorts, they were 1% high and 2% for 50 bond lengths, and 1% high and 13% for 53 coordination numbers. No formation energy or thermal conductivity was compared.", "properties": {"density": {"bar": "met", "least_change_taken_as_resolved": "12%"}, "Young's modulus": {"bar": "missed, with an error in a change of 21% (23% among films), against a bar of 11% and 64% for predicting no change", "least_change_taken_as_resolved": "26%"}, "refractive index": {"bar": "missed, with an error in a change of 4.1% among films, against a bar of 3.5% and 19% for predicting no change", "least_change_taken_as_resolved": "7%"}, "dielectric constant κ": {"bar": "missed, with an error in a change of 37% (45% among films), against a bar of 15% and 90% for predicting no change", "least_change_taken_as_resolved": "57%"}, "Tauc gap": {"bar": "missed, with an error in a change of 23%, against a bar of 9% and 39% for predicting no change", "least_change_taken_as_resolved": "26%"}, "mean bond length": {"bar": "missed, with an error in a change of 2.7% among films, against a bar of 2% and 22% for predicting no change", "least_change_taken_as_resolved": "4%"}, "mean coordination number": {"bar": "missed, with an error in a change of 13% (15% among films), against a bar of 10% and 69% for predicting no change", "least_change_taken_as_resolved": "17%"}}}, "atoms_in_the_cell": {"Hf": 22, "O": 69, "Ta": 10}, "density_g_per_cm3": 9.584, "youngs_modulus_gpa": 155.106, "mean_coordination": 6.844, "mean_bond_length_angstrom": 2.103, "formation_energy_ev_per_atom": -3.505, "bulk_modulus_gpa": 163.631, "shear_modulus_gpa": 57.789, "failures": [], "structure_from_the_learned_potential": {"cubic_cell_side_angstrom": 10.614, "positions_angstrom": {"Hf": [[9.509, 1.76, 1.317], [1.02, 6.218, 1.606], [6.859, 1.691, 7.69], [10.165, 3.734, 9.536], [0.738, 9.227, 3.169], [6.542, 1.803, 2.628], [9.277, 6.771, 8.436], [3.645, 6.655, 3.838], [2.078, 1.389, 1.664], [8.908, 10.042, 6.66], [4.798, 2.008, 10.549], [7.35, 7.122, 5.798], [4.445, 9.749, 2.587], [3.342, 10.074, 9.133], [5.22, 9.815, 5.682], [5.443, 4.251, 5.344], [9.916, 1.343, 4.611], [6.871, 10.062, 10.211], [2.034, 0.025, 5.828], [1.326, 3.842, 4.2], [2.768, 4.682, 9.762], [7.914, 9.506, 3.449]], "O": [[1.779, 2.39, 5.752], [8.442, 8.181, 7.365], [3.9, 8.053, 9.095], [4.767, 8.358, 4.191], [4.738, 9.446, 0.316], [7.667, 5.145, 4.807], [5.786, 3.417, 1.281], [9.469, 8.846, 2.108], [8.189, 1.118, 5.91], [2.389, 5.064, 2.578], [2.975, 6.347, 0.305], [9.543, 6.983, 5.313], [2.723, 0.887, 7.698], [7.794, 10.599, 8.352], [0.48, 7.366, 7.641], [7.807, 5.797, 7.255], [8.468, 0.916, 2.981], [0.386, 0.147, 1.519], [10.454, 4.983, 3.219], [1.272, 9.734, 9.452], [6.114, 0.026, 3.615], [9.588, 9.814, 4.516], [6.395, 3.037, 9.325], [2.53, 10.027, 2.296], [0.486, 2.354, 0.193], [5.061, 5.436, 2.995], [4.482, 1.248, 1.928], [2.667, 2.59, 3.19], [5.552, 0.901, 6.525], [10.057, 4.971, 7.778], [4.23, 7.706, 1.973], [3.82, 3.048, 9.065], [1.127, 5.232, 5.612], [9.004, 0.069, 0.037], [7.074, 9.223, 1.588], [9.266, 8.039, 10.156], [5.401, 2.922, 3.829], [5.328, 6.204, 5.797], [1.207, 8.872, 5.263], [7.286, 9.167, 5.364], [6.71, 1.113, 0.695], [6.671, 7.773, 10.363], [6.931, 3.401, 6.506], [0.105, 2.394, 2.896], [1.003, 8.181, 1.08], [1.608, 7.318, 3.399], [5.398, 5.579, 10.224], [3.274, 3.413, 0.815], [9.575, 6.336, 1.571], [3.656, 10.593, 4.638], [5.774, 8.175, 7.022], [3.484, 9.278, 7.004], [3.507, 5.719, 8.151], [8.439, 5.369, 9.748], [3.473, 4.55, 4.555], [7.747, 7.331, 3.291], [2.998, 0.911, 10.497], [4.315, 3.355, 6.641], [9.855, 3.317, 5.29], [8.633, 3.201, 0.229], [1.084, 0.464, 4.057], [5.341, 0.514, 9.141], [7.29, 5.656, 1.516], [8.077, 3.414, 2.765], [2.884, 7.042, 5.772], [0.777, 5.127, 10.449], [1.453, 3.626, 8.459], [0.034, 0.406, 6.516], [8.877, 2.806, 8.033]], "Ta": [[0.729, 7.041, 5.824], [4.637, 7.376, 0.154], [8.054, 7.513, 1.218], [10.559, 9.447, 0.102], [2.748, 2.733, 7.377], [6.922, 4.452, 10.494], [4.081, 7.248, 7.198], [4.07, 3.851, 2.595], [8.557, 5.188, 3.068], [8.753, 4.101, 6.633]]}}, "structure_relaxed_by_dft": {"cubic_cell_side_angstrom": 10.583, "positions_angstrom": {"Hf": [[9.492, 1.748, 1.307], [1.014, 6.195, 1.6], [6.824, 1.717, 7.677], [10.128, 3.7, 9.491], [0.722, 9.187, 3.163], [6.536, 1.802, 2.636], [9.253, 6.753, 8.404], [3.645, 6.623, 3.838], [2.084, 1.339, 1.729], [8.877, 10.043, 6.642], [4.76, 2.0, 10.52], [7.317, 7.122, 5.783], [4.454, 9.699, 2.574], [3.318, 10.063, 9.094], [5.223, 9.794, 5.661], [5.441, 4.255, 5.296], [9.907, 1.358, 4.599], [6.842, 10.035, 10.18], [2.05, 0.03, 5.787], [1.343, 3.837, 4.196], [2.732, 4.665, 9.73], [7.892, 9.475, 3.435]], "O": [[1.749, 2.369, 5.71], [8.45, 8.169, 7.316], [3.894, 8.053, 9.05], [4.793, 8.318, 4.181], [4.72, 9.402, 0.332], [7.618, 5.128, 4.811], [5.767, 3.399, 1.307], [9.411, 8.82, 2.074], [8.171, 1.145, 5.862], [2.454, 5.094, 2.553], [2.914, 6.364, 0.269], [9.51, 6.913, 5.249], [2.725, 0.888, 7.657], [7.766, 0.005, 8.323], [0.483, 7.346, 7.599], [7.783, 5.796, 7.234], [8.455, 0.918, 2.969], [0.377, 0.137, 1.517], [10.469, 4.971, 3.18], [1.258, 9.683, 9.405], [6.104, 0.022, 3.609], [9.577, 9.788, 4.482], [6.351, 3.031, 9.311], [2.531, 9.942, 2.287], [0.476, 2.336, 0.172], [5.117, 5.378, 3.101], [4.446, 1.234, 1.928], [2.692, 2.587, 3.206], [5.531, 0.912, 6.508], [10.025, 4.956, 7.751], [4.225, 7.634, 1.984], [3.784, 3.036, 9.029], [1.139, 5.2, 5.624], [8.954, 0.057, 0.041], [7.007, 9.192, 1.592], [9.242, 8.002, 10.122], [5.376, 2.869, 3.84], [5.299, 6.194, 5.816], [1.204, 8.856, 5.243], [7.281, 9.166, 5.359], [6.67, 1.104, 0.706], [6.662, 7.759, 10.305], [6.896, 3.404, 6.492], [0.144, 2.389, 2.875], [0.992, 8.158, 1.102], [1.57, 7.275, 3.422], [5.366, 5.555, 10.248], [3.275, 3.425, 0.809], [9.541, 6.33, 1.579], [3.664, 10.555, 4.595], [5.78, 8.17, 7.014], [3.481, 9.257, 6.96], [3.48, 5.702, 8.131], [8.399, 5.358, 9.716], [3.45, 4.54, 4.561], [7.71, 7.311, 3.299], [2.972, 0.895, 10.487], [4.309, 3.348, 6.602], [9.833, 3.337, 5.246], [8.585, 3.183, 0.231], [1.11, 0.465, 4.0], [5.306, 0.505, 9.12], [7.276, 5.648, 1.53], [8.066, 3.421, 2.771], [2.873, 7.024, 5.746], [0.743, 5.104, 10.428], [1.426, 3.613, 8.432], [0.046, 0.416, 6.472], [8.83, 2.8, 8.009]], "Ta": [[0.737, 7.014, 5.779], [4.596, 7.345, 0.148], [8.014, 7.496, 1.196], [10.522, 9.414, 0.104], [2.74, 2.741, 7.338], [6.919, 4.42, 10.496], [4.075, 7.23, 7.172], [4.073, 3.828, 2.59], [8.558, 5.204, 3.083], [8.715, 4.111, 6.592]]}}, "run_times": ["melt and quench on the learned potential PET-MAD-S 1.6 (with VASP's single points, to correct its pressure), 6 runs (98 to 101 atoms): 4,919 to 7,669 s each on 4 vCPUs (AMD EPYC).", "r²SCAN+rVV10 relaxation in VASP, 6 runs (98 to 101 atoms): 332 to 3,121 s each on 16 vCPUs (AMD EPYC).", "r²SCAN response to a field in VASP, 4 runs (98 to 101 atoms): 885 to 1,856 s each on 16 vCPUs (AMD EPYC, Intel Xeon).", "r²SCAN+rVV10 force constants in VASP, 4 runs (98 to 101 atoms): 463 to 893 s each on 16 vCPUs (AMD EPYC, Intel Xeon).", "r²SCAN+rVV10 elastic constants in VASP, 6 runs (98 to 101 atoms): 761 to 1,374 s each on 16 vCPUs (AMD EPYC, Intel Xeon).", "HSE06 levels in VASP, 4 runs (98 to 101 atoms): 198 to 486 s each on 16 vCPUs (AMD EPYC).", "r²SCAN optical spectrum in VASP, 4 runs (98 to 101 atoms): 645 to 1,110 s each on 16 vCPUs (AMD EPYC, Intel Xeon)."]}